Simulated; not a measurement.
{"material": "amorphous Si₀.₈Hf₀.₂O₁.₄₅N₀.₃₆ on GaN", "family": "amorphous insulators on GaN and silicon carbide", "design": {"channel": "GaN", "host": "Si", "guest": "Hf", "share": 0.2, "nitrogen": 0.2}, "what": "one periodic stack of amorphous Si₀.₈Hf₀.₂O₁.₄₅N₀.₃₆ and GaN(0001), with two interfaces", "formula": "Ga120Hf9H18N138O72Si36", "method": "Quenched from the melt with the learned potential PET-MAD, and partly relaxed in r²SCAN with the channel's inner planes held. The barriers use this stack's line-up, HSE06 edges for the channel, and dielectric-dependent PBE0 edges for the vibrating glass. The channel is two mirrored halves, whose backs are capped with hydrogen and face each other across a gap.", "check_against_measurements": {"summary": "Barriers for holes were compared with 18 photoemission values from three groups, mostly of simple oxides on GaN. A change of insulator within one group's values was 0.63 eV off, against 1.03 eV for predicting no change, but among the metal oxides alone it was hardly better than predicting no change. Barriers for electrons failed the same check (1.6 eV off, no better than no change), and oxynitrides, the interface's own dipole and the other properties are unchecked.", "properties": {"barrier for holes": {"bar": "missed, with an error in a change of 0.63 eV, where 0.5 was allowed and predicting no change gives 1.03", "least_change_taken_as_resolved": "0.65 eV"}}, "failed": {"barrier for electrons": "an error in a change of 1.63 eV, against a bar of 0.50 and 1.60 for predicting no change"}}, "known_limit": "Against 12 measured cases on GaN and SiC, ten of this method's conduction edges were within about 0.8 eV, as often high as low. MgO's was about 3 eV too low, and that of an oxide of Al and Ti 1.5 eV too high. So a change in the barrier for electrons between insulators was no better than predicting none.", "caveats": ["By our own rule, a cell is partly crystallised if its cations' strongest Bragg peak is over half a perfect crystal's. Glassy ones have 0.15 to 0.4 of it, and some lie between.", "The hybrid's gaps of these glasses can miss those of real films by about 2 eV either way. Silica's is 9.9 eV against a measured 8.9 (Afanas'ev and Stesmans, 2000), and MgO's barriers on GaN are 2.3 eV for holes and 0.1 for electrons, against a measured 1.2 and 2.8 (Supardan and colleagues, 2019)."], "against_photoemission": "This very pair wasn't compared. In the check's SiO₂ on GaN, the barrier for holes is within 0.1 eV of the median of 2 series of measurements (whose values span 1.2 eV). Nitrogen moves the valence edge, and this design may miss by another amount.", "quench_ps": 13.8, "partly_crystallised": false, "strongest_bragg_peak_of_the_cations": 0.202, "barriers_ev": {"electrons": 4.291, "holes": -0.593}, "r2scan_gap_at_one_k_point_ev": 0.095, "largest_force_left_ev_angstrom": 0.096, "structure_from_learned_potential": {"lattice_angstrom": [[9.567, 5.524, 0.0], [-9.567, 5.524, 0.0], [0.0, 0.0, 49.082]], "sites_fractional": [["Ga", 0.0042, 0.5082, 0.57], ["Ga", 0.1648, 0.8404, 0.5701], ["Ga", 0.0025, 0.0061, 0.5704], ["Ga", 0.169, 0.3375, 0.5723], ["Ga", 0.3381, 0.6798, 0.568], ["Ga", 0.3381, 0.1775, 0.5701], ["Ga", 0.506, 0.5078, 0.5709], ["Ga", 0.6739, 0.8473, 0.5701], ["Ga", 0.5037, 0.0111, 0.5704], ["Ga", 0.6711, 0.343, 0.5697], ["Ga", 0.8329, 0.6762, 0.5743], ["Ga", 0.8373, 0.174, 0.5731], ["N", 0.1696, 0.6745, 0.5581], ["N", 0.334, 0.0052, 0.5587], ["N", 0.1701, 0.1725, 0.5581], ["N", 0.3355, 0.5084, 0.56], ["N", 0.5031, 0.8436, 0.558], ["N", 0.5049, 0.342, 0.5569], ["N", 0.6702, 0.6783, 0.5583], ["N", 0.8407, 0.0129, 0.5578], ["N", 0.6722, 0.1732, 0.5588], ["N", 0.8382, 0.5113, 0.5594], ["N", 0.9985, 0.8376, 0.5581], ["N", 0.003, 0.3407, 0.559], ["Ga", 0.1664, 0.6673, 0.5178], ["Ga", 0.3333, 0.0006, 0.5185], ["Ga", 0.1668, 0.167, 0.5185], ["Ga", 0.3335, 0.4998, 0.5188], ["Ga", 0.5012, 0.8351, 0.5178], ["Ga", 0.5005, 0.3343, 0.5179], ["Ga", 0.6678, 0.6682, 0.5188], ["Ga", 0.8349, 0.0023, 0.5184], ["Ga", 0.6683, 0.1675, 0.5186], ["Ga", 0.8338, 0.5023, 0.5188], ["Ga", 0.9987, 0.8331, 0.5186], ["Ga", 0.0001, 0.3333, 0.519], ["N", 0.0, 0.5, 0.5057], ["N", 0.1667, 0.8333, 0.5057], ["N", 0.0, 0.0, 0.5057], ["N", 0.1667, 0.3333, 0.5057], ["N", 0.3333, 0.6667, 0.5057], ["N", 0.3333, 0.1667, 0.5057], ["N", 0.5, 0.5, 0.5057], ["N", 0.6667, 0.8333, 0.5057], ["N", 0.5, 0.0, 0.5057], ["N", 0.6667, 0.3333, 0.5057], ["N", 0.8333, 0.6667, 0.5057], ["N", 0.8333, 0.1667, 0.5057], ["Ga", 0.0, 0.5, 0.4658], ["Ga", 0.1667, 0.8333, 0.4658], ["Ga", 0.0, 0.0, 0.4658], ["Ga", 0.1667, 0.3333, 0.4658], ["Ga", 0.3333, 0.6667, 0.4658], ["Ga", 0.3333, 0.1667, 0.4658], ["Ga", 0.5, 0.5, 0.4658], ["Ga", 0.6667, 0.8333, 0.4658], ["Ga", 0.5, 0.0, 0.4658], ["Ga", 0.6667, 0.3333, 0.4658], ["Ga", 0.8333, 0.6667, 0.4658], ["Ga", 0.8333, 0.1667, 0.4658], ["N", 0.1667, 0.6667, 0.4528], ["N", 0.3333, 1.0, 0.4528], ["N", 0.1667, 0.1667, 0.4528], ["N", 0.3333, 0.5, 0.4528], ["N", 0.5, 0.8333, 0.4528], ["N", 0.5, 0.3333, 0.4528], ["N", 0.6667, 0.6667, 0.4528], ["N", 0.8333, 1.0, 0.4528], ["N", 0.6667, 0.1667, 0.4528], ["N", 0.8333, 0.5, 0.4528], ["N", 0.0, 0.8333, 0.4528], ["N", 1.0, 0.3333, 0.4528], ["Ga", 0.1667, 0.6667, 0.4129], ["Ga", 0.3333, 1.0, 0.4129], ["Ga", 0.1667, 0.1667, 0.4129], ["Ga", 0.3333, 0.5, 0.4129], ["Ga", 0.5, 0.8333, 0.4129], ["Ga", 0.5, 0.3333, 0.4129], ["Ga", 0.6667, 0.6667, 0.4129], ["Ga", 0.8333, 1.0, 0.4129], ["Ga", 0.6667, 0.1667, 0.4129], ["Ga", 0.8333, 0.5, 0.4129], ["Ga", 0.0, 0.8333, 0.4129], ["Ga", 1.0, 0.3333, 0.4129], ["N", 0.0, 0.5, 0.3999], ["N", 0.1667, 0.8333, 0.3999], ["N", 0.0, 0.0, 0.3999], ["N", 0.1667, 0.3333, 0.3999], ["N", 0.3333, 0.6667, 0.3999], ["N", 0.3333, 0.1667, 0.3999], ["N", 0.5, 0.5, 0.3999], ["N", 0.6667, 0.8333, 0.3999], ["N", 0.5, 0.0, 0.3999], ["N", 0.6667, 0.3333, 0.3999], ["N", 0.8333, 0.6667, 0.3999], ["N", 0.8333, 0.1667, 0.3999], ["Ga", 0.0, 0.5, 0.36], ["Ga", 0.1667, 0.8333, 0.36], ["Ga", 0.0, 0.0, 0.36], ["Ga", 0.1667, 0.3333, 0.36], ["Ga", 0.3333, 0.6667, 0.36], ["Ga", 0.3333, 0.1667, 0.36], ["Ga", 0.5, 0.5, 0.36], ["Ga", 0.6667, 0.8333, 0.36], ["Ga", 0.5, 0.0, 0.36], ["Ga", 0.6667, 0.3333, 0.36], ["Ga", 0.8333, 0.6667, 0.36], ["Ga", 0.8333, 0.1667, 0.36], ["N", 0.1667, 0.6667, 0.3469], ["N", 0.3333, 1.0, 0.3469], ["N", 0.1667, 0.1667, 0.3469], ["N", 0.3333, 0.5, 0.3469], ["N", 0.5, 0.8333, 0.3469], ["N", 0.5, 0.3333, 0.3469], ["N", 0.6667, 0.6667, 0.3469], ["N", 0.8333, 1.0, 0.3469], ["N", 0.6667, 0.1667, 0.3469], ["N", 0.8333, 0.5, 0.3469], ["N", 0.0, 0.8333, 0.3469], ["N", 1.0, 0.3333, 0.3469], ["H", 0.3333, 1.0, 0.3262], ["H", 0.1667, 0.1667, 0.3262], ["H", 0.3333, 0.5, 0.3262], ["H", 0.5, 0.8333, 0.3262], ["H", 0.6667, 0.6667, 0.3262], ["H", 0.6667, 0.1667, 0.3262], ["H", 0.8333, 0.5, 0.3262], ["H", 0.0, 0.8333, 0.3262], ["H", 1.0, 0.3333, 0.3262], ["Ga", 0.0069, 0.5012, 0.0053], ["Ga", 0.1784, 0.8356, 0.0041], ["Ga", 0.0088, 0.992, 0.9971], ["Ga", 0.172, 0.3293, 0.9934], ["Ga", 0.3552, 0.6737, 0.0001], ["Ga", 0.3415, 0.1713, 0.9993], ["Ga", 0.5051, 0.5211, 0.9985], ["Ga", 0.6509, 0.824, 0.001], ["Ga", 0.5152, 0.0053, 1.0], ["Ga", 0.664, 0.3265, 0.0012], ["Ga", 0.8422, 0.6707, 0.9992], ["Ga", 0.833, 0.1589, 0.0049], ["N", 0.1777, 0.6628, 0.0135], ["N", 0.3474, 0.0092, 0.0125], ["N", 0.1697, 0.1667, 0.0109], ["N", 0.3279, 0.492, 0.0117], ["N", 0.4996, 0.8401, 0.0176], ["N", 0.5033, 0.3449, 0.0115], ["N", 0.6765, 0.6686, 0.0134], ["N", 0.836, 0.9916, 0.0102], ["N", 0.6761, 0.1693, 0.0156], ["N", 0.8353, 0.4965, 0.0118], ["N", 0.0062, 0.8318, 0.0146], ["N", 0.0051, 0.3296, 0.0098], ["Ga", 0.1702, 0.6674, 0.0538], ["Ga", 0.3369, 0.0026, 0.0529], ["Ga", 0.1671, 0.1669, 0.0515], ["Ga", 0.3324, 0.4984, 0.052], ["Ga", 0.4996, 0.8342, 0.055], ["Ga", 0.4995, 0.3354, 0.0523], ["Ga", 0.6674, 0.6661, 0.0529], ["Ga", 0.8336, 0.9963, 0.0525], ["Ga", 0.6662, 0.1659, 0.0545], ["Ga", 0.832, 0.4999, 0.0531], ["Ga", 0.9997, 0.8335, 0.0534], ["Ga", 0.0025, 0.3325, 0.0532], ["N", 0.0, 0.5, 0.066], ["N", 0.1667, 0.8333, 0.066], ["N", 0.0, 0.0, 0.066], ["N", 0.1667, 0.3333, 0.066], ["N", 0.3333, 0.6667, 0.066], ["N", 0.3333, 0.1667, 0.066], ["N", 0.5, 0.5, 0.066], ["N", 0.6667, 0.8333, 0.066], ["N", 0.5, 0.0, 0.066], ["N", 0.6667, 0.3333, 0.066], ["N", 0.8333, 0.6667, 0.066], ["N", 0.8333, 0.1667, 0.066], ["Ga", 0.0, 0.5, 0.1058], ["Ga", 0.1667, 0.8333, 0.1058], ["Ga", 0.0, 0.0, 0.1058], ["Ga", 0.1667, 0.3333, 0.1058], ["Ga", 0.3333, 0.6667, 0.1058], ["Ga", 0.3333, 0.1667, 0.1058], ["Ga", 0.5, 0.5, 0.1058], ["Ga", 0.6667, 0.8333, 0.1058], ["Ga", 0.5, 0.0, 0.1058], ["Ga", 0.6667, 0.3333, 0.1058], ["Ga", 0.8333, 0.6667, 0.1058], ["Ga", 0.8333, 0.1667, 0.1058], ["N", 0.1667, 0.6667, 0.1189], ["N", 0.3333, 1.0, 0.1189], ["N", 0.1667, 0.1667, 0.1189], ["N", 0.3333, 0.5, 0.1189], ["N", 0.5, 0.8333, 0.1189], ["N", 0.5, 0.3333, 0.1189], ["N", 0.6667, 0.6667, 0.1189], ["N", 0.8333, 1.0, 0.1189], ["N", 0.6667, 0.1667, 0.1189], ["N", 0.8333, 0.5, 0.1189], ["N", 0.0, 0.8333, 0.1189], ["N", 1.0, 0.3333, 0.1189], ["Ga", 0.1667, 0.6667, 0.1587], ["Ga", 0.3333, 1.0, 0.1587], ["Ga", 0.1667, 0.1667, 0.1587], ["Ga", 0.3333, 0.5, 0.1587], ["Ga", 0.5, 0.8333, 0.1587], ["Ga", 0.5, 0.3333, 0.1587], ["Ga", 0.6667, 0.6667, 0.1587], ["Ga", 0.8333, 1.0, 0.1587], ["Ga", 0.6667, 0.1667, 0.1587], ["Ga", 0.8333, 0.5, 0.1587], ["Ga", 0.0, 0.8333, 0.1587], ["Ga", 1.0, 0.3333, 0.1587], ["N", 0.0, 0.5, 0.1718], ["N", 0.1667, 0.8333, 0.1718], ["N", 0.0, 0.0, 0.1718], ["N", 0.1667, 0.3333, 0.1718], ["N", 0.3333, 0.6667, 0.1718], ["N", 0.3333, 0.1667, 0.1718], ["N", 0.5, 0.5, 0.1718], ["N", 0.6667, 0.8333, 0.1718], ["N", 0.5, 0.0, 0.1718], ["N", 0.6667, 0.3333, 0.1718], ["N", 0.8333, 0.6667, 0.1718], ["N", 0.8333, 0.1667, 0.1718], ["Ga", 0.0, 0.5, 0.2117], ["Ga", 0.1667, 0.8333, 0.2117], ["Ga", 0.0, 0.0, 0.2117], ["Ga", 0.1667, 0.3333, 0.2117], ["Ga", 0.3333, 0.6667, 0.2117], ["Ga", 0.3333, 0.1667, 0.2117], ["Ga", 0.5, 0.5, 0.2117], ["Ga", 0.6667, 0.8333, 0.2117], ["Ga", 0.5, 0.0, 0.2117], ["Ga", 0.6667, 0.3333, 0.2117], ["Ga", 0.8333, 0.6667, 0.2117], ["Ga", 0.8333, 0.1667, 0.2117], ["N", 0.1667, 0.6667, 0.2247], ["N", 0.3333, 1.0, 0.2247], ["N", 0.1667, 0.1667, 0.2247], ["N", 0.3333, 0.5, 0.2247], ["N", 0.5, 0.8333, 0.2247], ["N", 0.5, 0.3333, 0.2247], ["N", 0.6667, 0.6667, 0.2247], ["N", 0.8333, 1.0, 0.2247], ["N", 0.6667, 0.1667, 0.2247], ["N", 0.8333, 0.5, 0.2247], ["N", 0.0, 0.8333, 0.2247], ["N", 1.0, 0.3333, 0.2247], ["H", 0.3333, 1.0, 0.2455], ["H", 0.1667, 0.1667, 0.2455], ["H", 0.3333, 0.5, 0.2455], ["H", 0.5, 0.8333, 0.2455], ["H", 0.6667, 0.6667, 0.2455], ["H", 0.6667, 0.1667, 0.2455], ["H", 0.8333, 0.5, 0.2455], ["H", 0.0, 0.8333, 0.2455], ["H", 1.0, 0.3333, 0.2455], ["O", 0.4921, 0.4252, 0.8886], ["O", 0.6665, 0.8221, 0.6938], ["O", 0.1029, 0.0743, 0.6547], ["O", 0.7935, 0.0307, 0.7632], ["Si", 0.5195, 0.3496, 0.8627], ["O", 0.3326, 0.9557, 0.652], ["Si", 0.8207, 0.8992, 0.6813], ["N", 0.8785, 0.6887, 0.9616], ["O", 0.6304, 0.4599, 0.8416], ["O", 0.3271, 0.7937, 0.6084], ["Hf", 0.9624, 0.7897, 0.8025], ["O", 0.6657, 0.7669, 0.7453], ["N", 0.6101, 0.0176, 0.8832], ["N", 0.8173, 0.69, 0.6127], ["Si", 0.2176, 0.6669, 0.8222], ["Si", 0.2287, 0.4413, 0.929], ["Si", 0.0771, 0.3665, 0.6948], ["O", 0.1592, 0.7679, 0.836], ["Si", 0.7752, 0.5644, 0.9375], ["O", 0.6148, 0.7234, 0.6388], ["O", 0.1743, 0.8126, 0.9681], ["O", 0.14, 0.5254, 0.9389], ["Hf", 0.5703, 0.2252, 0.7241], ["O", 0.3679, 0.253, 0.8491], ["N", 0.7096, 0.6432, 0.916], ["Si", 0.3461, 0.9694, 0.6865], ["O", 0.6182, 0.314, 0.7979], ["Si", 0.7245, 0.4529, 0.8165], ["O", 0.7116, 0.8694, 0.9402], ["O", 0.6237, 0.7876, 0.8899], ["O", 0.5938, 0.9857, 0.8318], ["N", 0.5977, 0.4236, 0.9408], ["Si", 0.743, 0.8106, 0.9121], ["O", 0.0723, 0.7666, 0.7733], ["O", 0.0672, 0.6996, 0.6529], ["O", 0.0885, 0.9066, 0.8774], ["O", 0.2312, 0.6885, 0.7476], ["O", 0.9892, 0.9944, 0.6084], ["O", 0.4036, 0.5135, 0.9296], ["O", 0.4649, 0.8273, 0.9248], ["O", 0.5932, 0.9757, 0.9692], ["Si", 0.1747, 0.6661, 0.6731], ["Si", 0.0911, 0.6361, 0.7662], ["O", 0.3696, 0.0783, 0.807], ["O", 0.4563, 0.1873, 0.7565], ["Si", 0.5854, 0.8043, 0.7225], ["N", 0.2797, 0.7992, 0.6945], ["O", 0.1158, 0.8041, 0.6078], ["O", 0.6747, 0.9239, 0.6035], ["O", 0.8249, 0.2209, 0.8478], ["Hf", 0.9783, 0.3537, 0.8209], ["O", 0.1756, 0.1168, 0.9139], ["Si", 0.5285, 0.9033, 0.8043], ["O", 0.9869, 0.3129, 0.7229], ["O", 0.5001, 0.1464, 0.9194], ["O", 0.5905, 0.2588, 0.8728], ["N", 0.152, 0.5449, 0.6968], ["Si", 0.211, 0.5563, 0.8752], ["Si", 0.1549, 0.6901, 0.6234], ["O", 0.6677, 0.3273, 0.6075], ["O", 0.875, 0.8642, 0.7795], ["O", 0.9334, 0.0112, 0.7021], ["O", 0.8177, 0.9848, 0.8482], ["Si", 0.5063, 0.8381, 0.8918], ["Si", 0.6536, 0.6085, 0.6274], ["Hf", 0.9022, 0.3709, 0.6363], ["Si", 0.0447, 0.5821, 0.9206], ["Hf", 0.0175, 0.17, 0.6327], ["O", 0.5372, 0.9065, 0.6476], ["O", 0.3481, 0.188, 0.9578], ["Hf", 0.983, 0.8412, 0.6335], ["O", 0.0654, 0.1237, 0.8689], ["N", 0.1719, 0.2982, 0.9531], ["N", 0.7362, 0.2292, 0.742], ["O", 0.584, 0.9453, 0.7314], ["O", 0.3725, 0.1978, 0.6066], ["Hf", 0.2629, 0.0546, 0.8406], ["O", 0.5008, 0.0752, 0.6967], ["O", 0.8811, 0.8051, 0.6687], ["N", 0.0673, 0.9851, 0.9602], ["O", 0.962, 0.5096, 0.7494], ["N", 0.0541, 0.9702, 0.8259], ["Hf", 0.1931, 0.8006, 0.8775], ["Si", 0.2774, 0.6785, 0.7174], ["Si", 0.5148, 0.1047, 0.8869], ["N", 0.174, 0.5201, 0.8411], ["O", 0.8602, 0.4438, 0.8235], ["O", 0.2078, 0.4335, 0.8958], ["Si", 0.1817, 0.1464, 0.9461], ["O", 0.5924, 0.2203, 0.9701], ["Si", 0.6718, 0.0645, 0.7554], ["N", 0.0026, 0.3112, 0.6621], ["O", 0.1897, 0.31, 0.6969], ["N", 0.5572, 0.0366, 0.7812], ["O", 0.7858, 0.3927, 0.6627], ["Si", 0.5016, 0.1586, 0.787], ["O", 0.425, 0.6815, 0.7179], ["O", 0.1211, 0.5826, 0.7951], ["O", 0.1521, 0.3054, 0.6087], ["O", 0.0283, 0.2028, 0.8209], ["O", 0.5304, 0.5081, 0.607], ["O", 0.5029, 0.0604, 0.6106], ["N", 0.5023, 0.6989, 0.9737], ["Si", 0.0548, 0.0164, 0.8919], ["O", 0.6152, 0.8284, 0.7935], ["Si", 0.4226, 0.9217, 0.6306], ["N", 0.3571, 0.0013, 0.8728], ["Si", 0.7207, 0.059, 0.8537], ["O", 0.6455, 0.5233, 0.6546], ["Si", 0.559, 0.8388, 0.9509], ["O", 0.805, 0.9801, 0.6527], ["O", 0.036, 0.5362, 0.6092], ["O", 0.9463, 0.312, 0.7797], ["Si", 0.912, 0.3411, 0.7497], ["Si", 0.6394, 0.3892, 0.668], ["O", 0.8764, 0.4987, 0.9287], ["N", 0.3498, 0.7295, 0.8768], ["O", 0.0772, 0.7535, 0.9231], ["O", 0.7875, 0.6076, 0.8032], ["Hf", 0.1327, 0.113, 0.6934], ["Si", 0.6592, 0.8828, 0.635], ["O", 0.2334, 0.6339, 0.6451], ["Si", 0.0483, 0.8175, 0.9524], ["N", 0.0816, 0.584, 0.888], ["Si", 0.513, 0.2187, 0.6198], ["O", 0.252, 0.0315, 0.6985], ["O", 0.5195, 0.2478, 0.6519], ["Si", 0.5157, 0.2445, 0.9447], ["O", 0.9022, 0.9255, 0.9056], ["O", 0.6044, 0.3799, 0.6997], ["Si", 0.9858, 0.0675, 0.8389], ["O", 0.8651, 0.2094, 0.6117], ["Si", 0.5376, 0.5039, 0.9174], ["Si", 0.74, 0.8689, 0.7717], ["O", 0.3703, 0.7766, 0.8094]]}, "structure_after_r2scan": {"lattice_angstrom": [[9.567, 5.524, 0.0], [-9.567, 5.524, 0.0], [0.0, 0.0, 49.082]], "sites_fractional": [["Ga", 0.9993, 0.5024, 0.5701], ["Ga", 0.1598, 0.8344, 0.5708], ["Ga", 0.9984, 0.0011, 0.5712], ["Ga", 0.1649, 0.3329, 0.5733], ["Ga", 0.3337, 0.679, 0.5706], ["Ga", 0.3335, 0.1721, 0.5703], ["Ga", 0.5011, 0.5029, 0.5712], ["Ga", 0.669, 0.8421, 0.5703], ["Ga", 0.4993, 0.0057, 0.5707], ["Ga", 0.6654, 0.3373, 0.5705], ["Ga", 0.8274, 0.6713, 0.5751], ["Ga", 0.8326, 0.1686, 0.5731], ["N", 0.1645, 0.6696, 0.5581], ["N", 0.3294, 0.9995, 0.5588], ["N", 0.1661, 0.1683, 0.5583], ["N", 0.3312, 0.5062, 0.5608], ["N", 0.4988, 0.8396, 0.558], ["N", 0.5007, 0.3371, 0.557], ["N", 0.6657, 0.6735, 0.5585], ["N", 0.8364, 0.0078, 0.558], ["N", 0.6673, 0.1688, 0.5588], ["N", 0.8326, 0.5056, 0.5597], ["N", 0.9943, 0.8327, 0.5585], ["N", 0.9991, 0.3358, 0.559], ["Ga", 0.1664, 0.6671, 0.5182], ["Ga", 0.3326, 0.9998, 0.5187], ["Ga", 0.1663, 0.1666, 0.5188], ["Ga", 0.3328, 0.5003, 0.5195], ["Ga", 0.5001, 0.8342, 0.5182], ["Ga", 0.5002, 0.3338, 0.5181], ["Ga", 0.6674, 0.6677, 0.519], ["Ga", 0.8344, 0.0017, 0.5186], ["Ga", 0.6676, 0.1669, 0.5188], ["Ga", 0.833, 0.5016, 0.5192], ["Ga", 0.9982, 0.8328, 0.519], ["Ga", 0.9998, 0.3329, 0.5191], ["N", 0.0, 0.5, 0.5057], ["N", 0.1667, 0.8333, 0.5057], ["N", 0.0, 0.0, 0.5057], ["N", 0.1667, 0.3333, 0.5057], ["N", 0.3333, 0.6667, 0.5057], ["N", 0.3333, 0.1667, 0.5057], ["N", 0.5, 0.5, 0.5057], ["N", 0.6667, 0.8333, 0.5057], ["N", 0.5, 0.0, 0.5057], ["N", 0.6667, 0.3333, 0.5057], ["N", 0.8333, 0.6667, 0.5057], ["N", 0.8333, 0.1667, 0.5057], ["Ga", 0.0, 0.5, 0.4658], ["Ga", 0.1667, 0.8333, 0.4658], ["Ga", 0.0, 0.0, 0.4658], ["Ga", 0.1667, 0.3333, 0.4658], ["Ga", 0.3333, 0.6667, 0.4658], ["Ga", 0.3333, 0.1667, 0.4658], ["Ga", 0.5, 0.5, 0.4658], ["Ga", 0.6667, 0.8333, 0.4658], ["Ga", 0.5, 0.0, 0.4658], ["Ga", 0.6667, 0.3333, 0.4658], ["Ga", 0.8333, 0.6667, 0.4658], ["Ga", 0.8333, 0.1667, 0.4658], ["N", 0.1667, 0.6667, 0.4528], ["N", 0.3333, 1.0, 0.4528], ["N", 0.1667, 0.1667, 0.4528], ["N", 0.3333, 0.5, 0.4528], ["N", 0.5, 0.8333, 0.4528], ["N", 0.5, 0.3333, 0.4528], ["N", 0.6667, 0.6667, 0.4528], ["N", 0.8333, 1.0, 0.4528], ["N", 0.6667, 0.1667, 0.4528], ["N", 0.8333, 0.5, 0.4528], ["N", 0.0, 0.8333, 0.4528], ["N", 1.0, 0.3333, 0.4528], ["Ga", 0.1667, 0.6667, 0.4129], ["Ga", 0.3333, 1.0, 0.4129], ["Ga", 0.1667, 0.1667, 0.4129], ["Ga", 0.3333, 0.5, 0.4129], ["Ga", 0.5, 0.8333, 0.4129], ["Ga", 0.5, 0.3333, 0.4129], ["Ga", 0.6667, 0.6667, 0.4129], ["Ga", 0.8333, 1.0, 0.4129], ["Ga", 0.6667, 0.1667, 0.4129], ["Ga", 0.8333, 0.5, 0.4129], ["Ga", 0.0, 0.8333, 0.4129], ["Ga", 1.0, 0.3333, 0.4129], ["N", 0.0, 0.5, 0.3999], ["N", 0.1667, 0.8333, 0.3999], ["N", 0.0, 0.0, 0.3999], ["N", 0.1667, 0.3333, 0.3999], ["N", 0.3333, 0.6667, 0.3999], ["N", 0.3333, 0.1667, 0.3999], ["N", 0.5, 0.5, 0.3999], ["N", 0.6667, 0.8333, 0.3999], ["N", 0.5, 0.0, 0.3999], ["N", 0.6667, 0.3333, 0.3999], ["N", 0.8333, 0.6667, 0.3999], ["N", 0.8333, 0.1667, 0.3999], ["Ga", 0.0, 0.5, 0.36], ["Ga", 0.1667, 0.8333, 0.36], ["Ga", 0.0, 0.0, 0.36], ["Ga", 0.1667, 0.3333, 0.36], ["Ga", 0.3333, 0.6667, 0.36], ["Ga", 0.3333, 0.1667, 0.36], ["Ga", 0.5, 0.5, 0.36], ["Ga", 0.6667, 0.8333, 0.36], ["Ga", 0.5, 0.0, 0.36], ["Ga", 0.6667, 0.3333, 0.36], ["Ga", 0.8333, 0.6667, 0.36], ["Ga", 0.8333, 0.1667, 0.36], ["N", 0.1667, 0.6667, 0.3469], ["N", 0.3333, 1.0, 0.3469], ["N", 0.1667, 0.1667, 0.3469], ["N", 0.3333, 0.5, 0.3469], ["N", 0.5, 0.8333, 0.3469], ["N", 0.5, 0.3333, 0.3469], ["N", 0.6667, 0.6667, 0.3469], ["N", 0.8333, 1.0, 0.3469], ["N", 0.6667, 0.1667, 0.3469], ["N", 0.8333, 0.5, 0.3469], ["N", 0.0, 0.8333, 0.3469], ["N", 1.0, 0.3333, 0.3469], ["H", 0.3333, 1.0, 0.3262], ["H", 0.1667, 0.1667, 0.3262], ["H", 0.3333, 0.5, 0.3262], ["H", 0.5, 0.8333, 0.3262], ["H", 0.6667, 0.6667, 0.3262], ["H", 0.6667, 0.1667, 0.3262], ["H", 0.8333, 0.5, 0.3262], ["H", 0.0, 0.8333, 0.3262], ["H", 1.0, 0.3333, 0.3262], ["Ga", 0.0029, 0.4982, 0.0041], ["Ga", 0.174, 0.8319, 0.0034], ["Ga", 0.0037, 0.9848, 0.9971], ["Ga", 0.1672, 0.3215, 0.9937], ["Ga", 0.3485, 0.6671, 0.0005], ["Ga", 0.3372, 0.1669, 0.9987], ["Ga", 0.5002, 0.5223, 0.9969], ["Ga", 0.6465, 0.823, 0.0006], ["Ga", 0.5128, 0.0041, 0.9982], ["Ga", 0.6559, 0.3188, 0.0007], ["Ga", 0.8354, 0.6647, 0.9994], ["Ga", 0.8313, 0.1565, 0.0044], ["N", 0.173, 0.6595, 0.0134], ["N", 0.3432, 0.0048, 0.0121], ["N", 0.1652, 0.1597, 0.0112], ["N", 0.3224, 0.4858, 0.0123], ["N", 0.4943, 0.8373, 0.0172], ["N", 0.4987, 0.3417, 0.0111], ["N", 0.6722, 0.6664, 0.0135], ["N", 0.8334, 0.9891, 0.0105], ["N", 0.6735, 0.1646, 0.0154], ["N", 0.8297, 0.4898, 0.0117], ["N", 0.0016, 0.8256, 0.0147], ["N", 0.0025, 0.3273, 0.01], ["Ga", 0.1696, 0.6669, 0.0534], ["Ga", 0.3365, 0.002, 0.0523], ["Ga", 0.1667, 0.1661, 0.0513], ["Ga", 0.3319, 0.4973, 0.0519], ["Ga", 0.4992, 0.8341, 0.0546], ["Ga", 0.4986, 0.3355, 0.0516], ["Ga", 0.6668, 0.6657, 0.0527], ["Ga", 0.8333, 0.996, 0.0522], ["Ga", 0.6659, 0.1654, 0.0541], ["Ga", 0.8314, 0.499, 0.0527], ["Ga", 0.9994, 0.8328, 0.0533], ["Ga", 0.0023, 0.3324, 0.0528], ["N", 0.0, 0.5, 0.066], ["N", 0.1667, 0.8333, 0.066], ["N", 0.0, 0.0, 0.066], ["N", 0.1667, 0.3333, 0.066], ["N", 0.3333, 0.6667, 0.066], ["N", 0.3333, 0.1667, 0.066], ["N", 0.5, 0.5, 0.066], ["N", 0.6667, 0.8333, 0.066], ["N", 0.5, 0.0, 0.066], ["N", 0.6667, 0.3333, 0.066], ["N", 0.8333, 0.6667, 0.066], ["N", 0.8333, 0.1667, 0.066], ["Ga", 0.0, 0.5, 0.1058], ["Ga", 0.1667, 0.8333, 0.1058], ["Ga", 0.0, 0.0, 0.1058], ["Ga", 0.1667, 0.3333, 0.1058], ["Ga", 0.3333, 0.6667, 0.1058], ["Ga", 0.3333, 0.1667, 0.1058], ["Ga", 0.5, 0.5, 0.1058], ["Ga", 0.6667, 0.8333, 0.1058], ["Ga", 0.5, 0.0, 0.1058], ["Ga", 0.6667, 0.3333, 0.1058], ["Ga", 0.8333, 0.6667, 0.1058], ["Ga", 0.8333, 0.1667, 0.1058], ["N", 0.1667, 0.6667, 0.1189], ["N", 0.3333, 1.0, 0.1189], ["N", 0.1667, 0.1667, 0.1189], ["N", 0.3333, 0.5, 0.1189], ["N", 0.5, 0.8333, 0.1189], ["N", 0.5, 0.3333, 0.1189], ["N", 0.6667, 0.6667, 0.1189], ["N", 0.8333, 1.0, 0.1189], ["N", 0.6667, 0.1667, 0.1189], ["N", 0.8333, 0.5, 0.1189], ["N", 0.0, 0.8333, 0.1189], ["N", 1.0, 0.3333, 0.1189], ["Ga", 0.1667, 0.6667, 0.1587], ["Ga", 0.3333, 1.0, 0.1587], ["Ga", 0.1667, 0.1667, 0.1587], ["Ga", 0.3333, 0.5, 0.1587], ["Ga", 0.5, 0.8333, 0.1587], ["Ga", 0.5, 0.3333, 0.1587], ["Ga", 0.6667, 0.6667, 0.1587], ["Ga", 0.8333, 1.0, 0.1587], ["Ga", 0.6667, 0.1667, 0.1587], ["Ga", 0.8333, 0.5, 0.1587], ["Ga", 0.0, 0.8333, 0.1587], ["Ga", 1.0, 0.3333, 0.1587], ["N", 0.0, 0.5, 0.1718], ["N", 0.1667, 0.8333, 0.1718], ["N", 0.0, 0.0, 0.1718], ["N", 0.1667, 0.3333, 0.1718], ["N", 0.3333, 0.6667, 0.1718], ["N", 0.3333, 0.1667, 0.1718], ["N", 0.5, 0.5, 0.1718], ["N", 0.6667, 0.8333, 0.1718], ["N", 0.5, 0.0, 0.1718], ["N", 0.6667, 0.3333, 0.1718], ["N", 0.8333, 0.6667, 0.1718], ["N", 0.8333, 0.1667, 0.1718], ["Ga", 0.0, 0.5, 0.2117], ["Ga", 0.1667, 0.8333, 0.2117], ["Ga", 0.0, 0.0, 0.2117], ["Ga", 0.1667, 0.3333, 0.2117], ["Ga", 0.3333, 0.6667, 0.2117], ["Ga", 0.3333, 0.1667, 0.2117], ["Ga", 0.5, 0.5, 0.2117], ["Ga", 0.6667, 0.8333, 0.2117], ["Ga", 0.5, 0.0, 0.2117], ["Ga", 0.6667, 0.3333, 0.2117], ["Ga", 0.8333, 0.6667, 0.2117], ["Ga", 0.8333, 0.1667, 0.2117], ["N", 0.1667, 0.6667, 0.2247], ["N", 0.3333, 1.0, 0.2247], ["N", 0.1667, 0.1667, 0.2247], ["N", 0.3333, 0.5, 0.2247], ["N", 0.5, 0.8333, 0.2247], ["N", 0.5, 0.3333, 0.2247], ["N", 0.6667, 0.6667, 0.2247], ["N", 0.8333, 1.0, 0.2247], ["N", 0.6667, 0.1667, 0.2247], ["N", 0.8333, 0.5, 0.2247], ["N", 0.0, 0.8333, 0.2247], ["N", 1.0, 0.3333, 0.2247], ["H", 0.3333, 1.0, 0.2455], ["H", 0.1667, 0.1667, 0.2455], ["H", 0.3333, 0.5, 0.2455], ["H", 0.5, 0.8333, 0.2455], ["H", 0.6667, 0.6667, 0.2455], ["H", 0.6667, 0.1667, 0.2455], ["H", 0.8333, 0.5, 0.2455], ["H", 0.0, 0.8333, 0.2455], ["H", 1.0, 0.3333, 0.2455], ["O", 0.4707, 0.3885, 0.8903], ["O", 0.6422, 0.7949, 0.6936], ["O", 0.077, 0.0534, 0.6565], ["O", 0.7634, 0.9972, 0.7627], ["Si", 0.4931, 0.3124, 0.8636], ["O", 0.3144, 0.9305, 0.6518], ["Si", 0.7985, 0.8733, 0.6822], ["N", 0.8656, 0.6717, 0.9618], ["O", 0.6016, 0.4235, 0.8423], ["O", 0.317, 0.7743, 0.6072], ["Hf", 0.9324, 0.7575, 0.8024], ["O", 0.6345, 0.7338, 0.745], ["N", 0.5903, 0.9851, 0.8841], ["N", 0.8086, 0.6795, 0.6135], ["Si", 0.19, 0.634, 0.823], ["Si", 0.2163, 0.421, 0.9297], ["Si", 0.0494, 0.3435, 0.6947], ["O", 0.1351, 0.7368, 0.8375], ["Si", 0.7619, 0.541, 0.9383], ["O", 0.5974, 0.7012, 0.639], ["O", 0.1641, 0.8014, 0.9676], ["O", 0.1302, 0.5071, 0.9406], ["Hf", 0.5446, 0.1992, 0.7246], ["O", 0.339, 0.2137, 0.8512], ["N", 0.6946, 0.6146, 0.9163], ["Si", 0.3263, 0.9471, 0.6866], ["O", 0.5862, 0.281, 0.798], ["Si", 0.6944, 0.4174, 0.8168], ["O", 0.6992, 0.8411, 0.94], ["O", 0.6003, 0.7531, 0.8907], ["O", 0.566, 0.9533, 0.8324], ["N", 0.5852, 0.3979, 0.942], ["Si", 0.7258, 0.7809, 0.9115], ["O", 0.0445, 0.7361, 0.7733], ["O", 0.0445, 0.6772, 0.6529], ["O", 0.0791, 0.8899, 0.8779], ["O", 0.2031, 0.6539, 0.7483], ["O", 0.9816, 0.9835, 0.6087], ["O", 0.3914, 0.4896, 0.9307], ["O", 0.4499, 0.8031, 0.9258], ["O", 0.5943, 0.9576, 0.9695], ["Si", 0.1524, 0.6465, 0.6737], ["Si", 0.0625, 0.6044, 0.7668], ["O", 0.341, 0.0441, 0.8076], ["O", 0.4262, 0.1529, 0.7565], ["Si", 0.5569, 0.7741, 0.7221], ["N", 0.2533, 0.7772, 0.6956], ["O", 0.1085, 0.7938, 0.6085], ["O", 0.6654, 0.906, 0.6042], ["O", 0.8021, 0.1875, 0.8487], ["Hf", 0.9516, 0.3198, 0.8211], ["O", 0.1547, 0.1003, 0.9136], ["Si", 0.5001, 0.8715, 0.8047], ["O", 0.9576, 0.2868, 0.7223], ["O", 0.4825, 0.1153, 0.9205], ["O", 0.5677, 0.2248, 0.8737], ["N", 0.1259, 0.5219, 0.6965], ["Si", 0.1872, 0.5241, 0.8758], ["Si", 0.1387, 0.6743, 0.6238], ["O", 0.6598, 0.3096, 0.6083], ["O", 0.8431, 0.8291, 0.7794], ["O", 0.9092, 0.9822, 0.7036], ["O", 0.7884, 0.9472, 0.8481], ["Si", 0.4842, 0.8059, 0.8922], ["Si", 0.644, 0.5915, 0.628], ["Hf", 0.8806, 0.354, 0.6359], ["Si", 0.0291, 0.5557, 0.9218], ["Hf", 0.0055, 0.1579, 0.6331], ["O", 0.522, 0.8852, 0.6476], ["O", 0.3328, 0.1695, 0.9574], ["Hf", 0.9728, 0.8306, 0.6352], ["O", 0.0354, 0.0957, 0.8685], ["N", 0.1592, 0.2804, 0.9541], ["N", 0.7075, 0.1985, 0.7424], ["O", 0.5537, 0.9137, 0.7312], ["O", 0.3652, 0.1845, 0.6066], ["Hf", 0.2351, 0.0168, 0.8413], ["O", 0.4815, 0.0524, 0.6964], ["O", 0.8619, 0.7822, 0.669], ["N", 0.0538, 0.9684, 0.9604], ["O", 0.9326, 0.4792, 0.7501], ["N", 0.0246, 0.9331, 0.8268], ["Hf", 0.1699, 0.7685, 0.8788], ["Si", 0.2504, 0.6522, 0.7179], ["Si", 0.494, 0.0708, 0.8874], ["N", 0.1476, 0.4875, 0.8418], ["O", 0.8282, 0.4039, 0.8235], ["O", 0.1888, 0.4052, 0.8971], ["Si", 0.1657, 0.1282, 0.9458], ["O", 0.5669, 0.1914, 0.9718], ["Si", 0.6417, 0.0322, 0.7554], ["N", 0.9801, 0.2937, 0.6613], ["O", 0.1607, 0.2851, 0.6966], ["N", 0.5286, 0.0042, 0.7816], ["O", 0.7696, 0.3739, 0.6637], ["Si", 0.4714, 0.1248, 0.7872], ["O", 0.3966, 0.6523, 0.7171], ["O", 0.0907, 0.5518, 0.7961], ["O", 0.1429, 0.2935, 0.6092], ["O", 0.9958, 0.1649, 0.8199], ["O", 0.5265, 0.4898, 0.6068], ["O", 0.4905, 0.0427, 0.6111], ["N", 0.494, 0.6837, 0.9747], ["Si", 0.0359, 0.9947, 0.8915], ["O", 0.5862, 0.7964, 0.7936], ["Si", 0.4085, 0.9008, 0.6306], ["N", 0.3361, 0.9672, 0.8738], ["Si", 0.6958, 0.0254, 0.8538], ["O", 0.6317, 0.5035, 0.6549], ["Si", 0.5505, 0.8182, 0.9506], ["O", 0.7887, 0.9586, 0.6535], ["O", 0.0243, 0.5218, 0.6091], ["O", 0.9208, 0.2806, 0.7795], ["Si", 0.8831, 0.3108, 0.75], ["Si", 0.6226, 0.3692, 0.6691], ["O", 0.8642, 0.4733, 0.9322], ["N", 0.326, 0.6962, 0.8786], ["O", 0.0602, 0.7286, 0.9233], ["O", 0.7601, 0.5739, 0.8042], ["Hf", 0.1083, 0.0899, 0.6956], ["Si", 0.6451, 0.8618, 0.6355], ["O", 0.2232, 0.6281, 0.6457], ["Si", 0.0342, 0.7997, 0.952], ["N", 0.0581, 0.5508, 0.8893], ["Si", 0.5029, 0.2018, 0.6203], ["O", 0.2336, 0.0137, 0.6972], ["O", 0.5057, 0.228, 0.6523], ["Si", 0.4986, 0.2178, 0.9447], ["O", 0.8859, 0.8954, 0.9056], ["O", 0.5825, 0.3576, 0.7005], ["Si", 0.956, 0.032, 0.8386], ["O", 0.8541, 0.1945, 0.6113], ["Si", 0.5228, 0.4759, 0.9179], ["Si", 0.7088, 0.8354, 0.7715], ["O", 0.3422, 0.7445, 0.8101]]}, "definitions": "The barrier for holes is the channel's valence edge less the insulator's, and that for electrons is the insulator's conduction edge less the channel's. By our own rule, the glass's valence edge passes over one filled level for every 20 anions, which in oxides usually puts it 0.2 to 0.7 eV under the highest, and with nitrogen can put it further. Its conduction edge passes over up to as many empty levels that are spread over fewer than ten atoms.", "run_times": ["r²SCAN and HSE06 on the channel's crystal (4 atoms): 11 s on 16 vCPUs (Intel Xeon).", "melt, quench and vibrations of the glass with PET-MAD, 6 runs (113 atoms): 1,126 to 2,571 s each on 4 vCPUs (AMD EPYC, Intel Xeon).", "r²SCAN relaxation of the glass in the DFT code, 6 runs (113 atoms): 165 to 603 s each on 16 vCPUs (AMD EPYC, Intel Xeon).", "levels of the glass in the DFT code, once with HSE06 and twice with dielectric-dependent PBE0, 6 runs (113 atoms): 257 to 1,004 s each on 16 vCPUs (AMD EPYC, Intel Xeon).", "melt and quench of the insulator on the channel with PET-MAD, 10 runs (303 atoms): 689 to 1,974 s each on 16 vCPUs (AMD EPYC, Intel Xeon).", "r²SCAN relaxation of the stack in the DFT code, 10 runs (393 atoms): 379 to 1,707 s each on 16 vCPUs (AMD EPYC, Intel Xeon)."]}